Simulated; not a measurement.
{"material": "amorphous Zn₇₈Hf₂₂ oxide", "family": "amorphous oxide semiconductors", "design": {"base": "Zn", "second": "Hf", "second_percent": 22, "third": null, "third_percent": 0, "fourth": null, "fourth_percent": 0}, "nominal_atomic_percent": {"Hf": 9.91, "O": 54.95, "Zn": 35.14}, "method": "One cell of this glass, which learned potentials quenched from the melt and DFT then relaxed. One cell's values scatter about the glass's. Springs kept the hot anions from pairing. So fast a quench leaves more disorder than a real glass has, and the composition may really crystallise or unmix. VASP then calculated the cells in r²SCAN+rVV10 at one k-point, without spin. A cell counts as relaxed if no force is over 0.15 eV/Å. A learned potential proposes how the ions follow a strain or a field, and directions in which it slides are pinned. That can leave one cell's modulus a fifth too high. The moduli are Voigt's averages, an upper bound. Neighbours are counted within 1.32 times the cation's usual distance to its three nearest anions, and their means are over the cations. The mean bond length averages each kind of bond's median. The formation energy is from the elements' crystals and molecules, whose runs had their own cutoff and k-meshes, with no correction. The electrons' responses are plain r²SCAN's. The spectrum is of independent electrons on a finer mesh, with the empty bands raised by HSE06's shift. Tauc's line is fitted where α is 30,000 to 200,000 per cm, and no gap is given where it ends well below the cells' lowest transitions. The index is at 633 nm, from ε∞ in a finite field, with that spectrum's dispersion.", "check_against_measurements": {"summary": "Against measurements on dense films and bulk glasses of oxides and oxynitrides, this method's mean error, and its root-mean-square error in a change, were: density 1% low and 5% (45 cases); Young's modulus 18% low and 21% (29 cases); index 1% high and 3% (34 cases); dielectric constant κ 3% low and 37% (76 cases); Tauc gap 13% low and 23% (31 cases, and 1 with no value). Over amorphous materials of all sorts, they were 1% high and 2% for 50 bond lengths, and 1% high and 13% for 53 coordination numbers. No formation energy or thermal conductivity was compared.", "properties": {"density": {"bar": "met", "least_change_taken_as_resolved": "12%"}, "Young's modulus": {"bar": "missed, with an error in a change of 21% (23% among films), against a bar of 11% and 64% for predicting no change", "least_change_taken_as_resolved": "26%"}, "refractive index": {"bar": "missed, with an error in a change of 4.1% among films, against a bar of 3.5% and 19% for predicting no change", "least_change_taken_as_resolved": "7%"}, "dielectric constant κ": {"bar": "missed, with an error in a change of 37% (45% among films), against a bar of 15% and 90% for predicting no change", "least_change_taken_as_resolved": "57%"}, "mean bond length": {"bar": "missed, with an error in a change of 2.7% among films, against a bar of 2% and 22% for predicting no change", "least_change_taken_as_resolved": "4%"}, "mean coordination number": {"bar": "missed, with an error in a change of 13% (15% among films), against a bar of 10% and 69% for predicting no change", "least_change_taken_as_resolved": "17%"}}}, "atoms_in_the_cell": {"Hf": 10, "O": 56, "Zn": 36}, "density_g_per_cm3": 6.953, "youngs_modulus_gpa": 109.0, "mean_coordination": 4.783, "mean_bond_length_angstrom": 2.025, "formation_energy_ev_per_atom": -2.168, "bulk_modulus_gpa": 125.867, "shear_modulus_gpa": 40.201, "failures": [], "structure_from_the_learned_potential": {"cubic_cell_side_angstrom": 10.665, "positions_angstrom": {"Hf": [[10.073, 9.147, 0.189], [2.316, 0.678, 9.782], [8.207, 10.198, 3.242], [1.002, 8.618, 7.838], [4.698, 3.195, 9.575], [1.095, 8.684, 3.574], [8.878, 6.83, 2.922], [2.053, 6.194, 9.903], [7.679, 4.411, 0.981], [5.969, 10.394, 6.02]], "O": [[9.749, 8.919, 3.88], [8.536, 2.953, 10.413], [1.732, 0.889, 1.036], [5.456, 7.026, 8.327], [8.831, 8.333, 9.277], [8.787, 8.093, 1.355], [8.163, 5.552, 9.636], [3.155, 6.189, 3.918], [10.277, 6.951, 7.128], [3.784, 10.01, 10.641], [9.259, 3.001, 7.59], [10.33, 9.836, 6.84], [0.22, 2.881, 3.036], [0.331, 6.542, 3.371], [0.858, 2.054, 9.128], [3.333, 6.9, 0.7], [2.521, 7.105, 7.994], [8.584, 6.61, 4.975], [1.508, 8.174, 5.523], [5.679, 3.359, 4.586], [5.972, 7.803, 0.064], [4.87, 8.694, 5.717], [5.892, 1.677, 10.328], [0.923, 8.748, 1.508], [0.911, 4.823, 8.761], [7.521, 2.711, 2.229], [5.778, 4.498, 0.214], [2.81, 3.724, 3.211], [5.649, 9.983, 8.07], [3.799, 4.251, 6.447], [1.516, 4.951, 0.825], [7.161, 5.664, 2.599], [9.389, 5.288, 1.612], [6.022, 3.803, 8.027], [9.134, 1.009, 4.516], [7.216, 8.351, 3.444], [4.236, 0.838, 5.561], [6.892, 10.423, 1.55], [8.578, 3.901, 5.019], [5.7, 6.059, 5.333], [0.56, 7.54, 9.737], [1.298, 0.053, 3.906], [6.767, 1.46, 6.848], [3.658, 1.755, 8.448], [8.422, 0.34, 9.367], [7.673, 9.16, 6.253], [3.216, 8.976, 3.139], [3.147, 2.655, 0.069], [0.921, 4.655, 5.837], [9.482, 0.125, 1.568], [1.308, 1.917, 6.119], [0.701, 10.034, 9.481], [4.361, 1.187, 2.567], [3.6, 4.974, 9.278], [6.617, 0.319, 4.212], [2.649, 9.836, 7.807]], "Zn": [[3.399, 0.141, 3.916], [2.892, 8.783, 1.203], [1.376, 3.47, 10.282], [5.131, 0.424, 1.0], [6.618, 0.898, 8.736], [1.475, 6.297, 5.016], [9.476, 8.246, 5.795], [9.015, 2.77, 3.48], [6.768, 8.417, 1.585], [5.181, 2.717, 6.393], [1.499, 3.142, 4.587], [7.227, 7.263, 9.236], [6.807, 7.612, 5.298], [6.961, 4.857, 4.392], [9.781, 6.348, 8.916], [9.682, 5.297, 5.926], [4.051, 8.291, 7.425], [7.891, 1.266, 0.64], [4.976, 6.168, 10.275], [0.545, 3.206, 7.429], [8.608, 9.703, 7.923], [0.356, 4.714, 2.373], [0.384, 0.981, 2.359], [8.331, 2.238, 6.031], [2.928, 5.507, 2.139], [9.639, 1.782, 9.192], [5.165, 9.107, 9.624], [5.299, 5.472, 7.162], [5.969, 1.973, 3.325], [2.898, 2.291, 1.938], [7.864, 3.884, 8.658], [2.391, 5.136, 7.338], [2.841, 0.924, 6.874], [4.131, 7.712, 4.34], [4.145, 4.573, 4.53], [0.118, 0.485, 5.467]]}}, "structure_relaxed_by_dft": {"cubic_cell_side_angstrom": 10.633, "positions_angstrom": {"Hf": [[9.959, 9.189, 0.139], [2.326, 0.664, 9.721], [8.184, 10.151, 3.208], [0.99, 8.592, 7.808], [4.698, 3.188, 9.541], [1.113, 8.651, 3.542], [8.868, 6.847, 2.899], [2.02, 6.205, 9.896], [7.657, 4.433, 0.951], [5.959, 10.366, 6.012]], "O": [[9.728, 8.888, 3.857], [8.539, 2.95, 10.388], [1.728, 0.872, 1.012], [5.419, 7.012, 8.285], [8.782, 8.277, 9.241], [8.721, 8.168, 1.389], [8.111, 5.513, 9.603], [3.154, 6.173, 3.915], [10.238, 6.922, 7.117], [3.778, 9.981, 10.595], [9.232, 2.926, 7.579], [10.293, 9.819, 6.826], [0.215, 2.888, 3.026], [0.35, 6.532, 3.359], [0.883, 2.045, 9.07], [3.299, 6.905, 0.703], [2.503, 7.082, 7.98], [8.568, 6.587, 4.941], [1.475, 8.174, 5.533], [5.683, 3.351, 4.601], [5.952, 7.754, 0.061], [4.848, 8.689, 5.683], [5.905, 1.684, 10.304], [0.863, 8.763, 1.5], [0.862, 4.824, 8.761], [7.49, 2.739, 2.216], [5.74, 4.483, 0.232], [2.814, 3.701, 3.205], [5.686, 9.934, 8.059], [3.771, 4.232, 6.431], [1.517, 4.923, 0.827], [7.145, 5.67, 2.575], [9.371, 5.35, 1.547], [6.0, 3.806, 7.994], [9.11, 1.0, 4.481], [7.167, 8.319, 3.458], [4.243, 0.851, 5.545], [6.851, 10.381, 1.548], [8.566, 3.885, 5.022], [5.673, 6.056, 5.295], [0.536, 7.545, 9.709], [1.311, 0.049, 3.889], [6.772, 1.438, 6.873], [3.676, 1.746, 8.4], [8.486, 0.25, 9.446], [7.671, 9.138, 6.214], [3.221, 8.922, 3.119], [3.158, 2.623, 0.061], [0.922, 4.641, 5.832], [9.434, 0.177, 1.567], [1.301, 1.915, 6.089], [0.698, 10.017, 9.443], [4.346, 1.181, 2.57], [3.554, 4.948, 9.255], [6.615, 0.32, 4.203], [2.655, 9.813, 7.807]], "Zn": [[3.401, 0.123, 3.908], [2.826, 8.802, 1.181], [1.404, 3.453, 10.237], [5.106, 0.424, 0.997], [6.665, 0.851, 8.758], [1.497, 6.293, 5.035], [9.484, 8.22, 5.764], [8.98, 2.76, 3.466], [6.666, 8.366, 1.618], [5.155, 2.686, 6.397], [1.493, 3.138, 4.57], [7.184, 7.22, 9.184], [6.81, 7.581, 5.322], [6.956, 4.844, 4.365], [9.767, 6.28, 8.914], [9.663, 5.29, 5.904], [4.017, 8.266, 7.373], [7.848, 1.296, 0.68], [4.928, 6.146, 10.255], [0.533, 3.199, 7.402], [8.579, 9.664, 7.888], [0.33, 4.704, 2.35], [0.391, 0.99, 2.344], [8.313, 2.198, 6.002], [2.897, 5.499, 2.142], [9.641, 1.75, 9.204], [5.129, 9.047, 9.582], [5.261, 5.458, 7.123], [5.949, 1.972, 3.328], [2.877, 2.271, 1.932], [7.848, 3.835, 8.615], [2.383, 5.101, 7.364], [2.821, 0.921, 6.83], [4.231, 7.656, 4.263], [4.132, 4.538, 4.512], [0.12, 0.481, 5.44]]}}, "run_times": ["melt and quench on the learned potential PET-MAD-S 1.6 (with VASP's single points, to correct its pressure), 6 runs (100 to 102 atoms): 3,429 to 5,928 s each on 16 vCPUs (AMD EPYC).", "r²SCAN+rVV10 relaxation in VASP, 6 runs (100 to 102 atoms): 938 to 2,629 s each on 16 vCPUs (AMD EPYC, Intel Xeon).", "r²SCAN response to a field in VASP, 4 runs (100 to 102 atoms): 1,458 to 2,213 s each on 16 vCPUs (AMD EPYC, Intel Xeon).", "r²SCAN+rVV10 force constants in VASP, 4 runs (100 to 102 atoms): 1,520 to 3,382 s each on 16 vCPUs (AMD EPYC, Intel Xeon).", "r²SCAN+rVV10 elastic constants in VASP, 6 runs (100 to 102 atoms): 2,073 to 3,452 s each on 16 vCPUs (AMD EPYC, Intel Xeon).", "HSE06 levels in VASP, 4 runs (100 to 102 atoms): 333 to 606 s each on 16 vCPUs (AMD EPYC, Intel Xeon).", "r²SCAN optical spectrum in VASP, 4 runs (100 to 102 atoms): 1,070 to 2,491 s each on 16 vCPUs (AMD EPYC, Intel Xeon)."]}